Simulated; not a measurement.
{"formula": "Ru2Rh4Pt3", "space_group": "C2/m", "property": "optical response and colour of a metal", "method": {"name": "r²SCAN", "program": "dft", "known_error": "In our tests on 21 metals, its reflectance near 633 nm missed the measured one by 4 percentage points in the median, but by 19 to 28 in copper, TiN and AuAl₂, and in an earlier test by 38 in VN."}, "notes": ["The spectrum is that of independent particles, without local fields or spin–orbit coupling. The free electrons' damping isn't calculated, but taken as 0.1 eV. The transitions between bands are smeared by 0.1 eV, and their lifetimes, which would smooth peaks and dips, are left out.", "A reflectance is a flat surface's at normal incidence, and the colour is that of its mirror reflection in daylight. They and ε are means over polarisations. The film is free-standing and has that mean ε, and the sunlight is AM1.5G. The sphere is far smaller than the wavelength, and a value for a range is a mean over photon energy.", "The lowest plasmon is taken as the first energy at which ε₁ rises through zero with an ε₂ under 2, or under 5 if that zero is sharp."], "structure": {"cell": {"a": 11.558, "b": 3.823, "c": 6.096, "beta": 108.51}, "sites": [["Ru", "4i", 0.3264, 0, 0.0005], ["Rh", "4i", 0.2199, 0, 0.3252], ["Rh", "4i", 0.4434, 0, 0.6747], ["Pt", "2a", 0, 0, 0], ["Pt", "4i", 0.1133, 0, 0.6675]], "relaxed_in": "r²SCAN", "starting_structure": "a calculated one from the Alexandria database"}, "values": {"unscreened_plasma_energy_of_free_electrons_eV": 5.73, "least_unscreened_plasma_energy_over_polarisations_eV": 5.07, "polarisation_of_plasmon_and_onset": "in the direction in which the crystal conducts best", "lowest_plasmon_eV": null, "interband_onset_eV": null, "reflectance_percent": {"450 nm": 76, "550 nm": 79, "633 nm": 80, "650 nm": 80}, "permittivity_at_633_nm": {"ε1": -34, "ε2": 35}, "interband_ε2": {"0.5 eV": 295, "0.75 eV": 155, "1 eV": 94, "1.25 eV": 64, "1.5 eV": 49, "2 eV": 33, "3 eV": 16, "5 eV": 4.1}, "plasmonic_quality_−ε1/ε2_at_633_nm": 0.96, "colour_CIELAB": {"L*": 91, "a*": 0, "b*": 2, "C*": 2}, "sunlight_absorbed_by_an_opaque_piece_percent": 18, "daylight_through_a_10_nm_film_percent": 10, "width_of_hyperbolic_range_eV": 0.0, "absorption_of_a_small_sphere_in_water_um2_per_um3": {"400 to 700 nm": 6.6, "700 to 1350 nm": 1.5}, "mean_interband_ε2_from_800_to_2500_nm": 116}, "ground_state": {"method": "r²SCAN", "program": "dft", "energy_above_hull_meV_per_atom": 14, "magnetic_order": "none"}, "notes_on_the_results": {"notes": ["The free electrons' plasma energy is 5.73 eV (6.1 along b, 6.0 at 37° from c and 5.1 at 18° from a). The plasmon is given for light polarised in the direction in which the crystal conducts best. That polarisation's ε₁ first rises through zero at 8.80 eV, but with an ε₂ of 2.2 that is too damped to count as a plasmon. With such a loss a zero counts only if its width is under a fifth of its energy, and this one's width is 3.55 eV. That polarisation has no plasmon up to 24 eV.", "For light polarised in the direction in which the crystal conducts best, the ε₂ of the transitions between bands is already over 1 at 0.3 eV, the lowest energy that is looked at, so no onset is given.", "The absorption of a small sphere of it in water has no strong, clear peak between 0.5 and 5 eV, but rises to 86 μm² per μm³ by 5 eV. The sphere's plasmon needs ε₁ near −3.5 and a small ε₂."]}, "run_times": {"this_property": ["r²SCAN single point with independent-particle optics (9 atoms, 525 k-points, 165 bands, k·p interpolation between the k-points): 4.0 min on 4 vCPUs (AMD EPYC)."]}}